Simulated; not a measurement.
{"formula": "Mg2TiO2(BO3)", "space_group": "Pbam", "property": "a calculation that gave no result", "of": {"calculation": "a slab", "settings": {"faces": 3, "most_electrons": 3000, "hybrid_electrons": 1650, "states": true, "thickness": 12, "hybrid": true}, "face": "(1 2 0)"}, "method": {"name": "a slab, for the crystal as relaxed in r²SCAN+U (U = 1.4 eV on Ti)", "program": "dft"}, "notes": ["The remaining notes are on the crystal's structure and ground state.", "r²SCAN+U can choose the wrong magnetic order, or give one to a crystal that really has none.", "A U can give moments to a compound with one d electron that really has none, as it does the metal SrVO₃, and VO₂, whose ions really pair."], "structure": {"cell": {"a": 9.278, "b": 12.378, "c": 3.057}, "sites": [["Mg", "2a", 0, 0, 0], ["Mg", "2d", 0, 0.5, 0.5], ["Mg", "4g", 0.0058, 0.2816, 0], ["Ti", "4h", 0.2407, 0.1153, 0.5], ["B", "4h", 0.223, 0.8605, 0.5], ["O", "4g", 0.1098, 0.1422, 0], ["O", "4g", 0.1142, 0.5784, 0], ["O", "4h", 0.1287, 0.3582, 0.5], ["O", "4h", 0.1463, 0.9568, 0.5], ["O", "4h", 0.1459, 0.7644, 0.5]], "relaxed_in": "r²SCAN+U (U = 1.4 eV on Ti)", "starting_structure": "a calculated one from the Materials Project"}, "ground_state": {"method": "r²SCAN+U", "program": "dft", "energy_above_hull_meV_per_atom": 0, "magnetic_order": "antiferromagnetic"}, "notes_on_the_results": {"notes": ["The slab of (1 2 0) gave no values. A run needed more time or memory than it was given."]}, "run_times": {"this_calculation": ["The learned potential PET-OMat, first guess at the structure, which DFT may not use (72 atoms): 11 s on 4 vCPUs (Intel Xeon).", "The learned potential PET-OMat, screening and relaxations of candidate slabs, 7 runs: from 10 s (at most 96 atoms) to 15 min (at most 200 atoms, 4 faces) on 16 vCPUs (AMD EPYC), summing to 42 min.", "r²SCAN+U single point, 2 runs (144 atoms, spin-polarised, cell with vacuum): 22 min (12 k-points) and 40 min (54 k-points) on 32 vCPUs (Intel Xeon).", "r²SCAN+U single point, 10 runs (spin-polarised): from 14 s (72 atoms, 20 k-points) to 1.9 h (216 atoms, 15 k-points, cell with vacuum) on 16 vCPUs, summing to 2.7 h.", "r²SCAN+U single point, out of memory (216 atoms, 27 k-points, spin-polarised, cell with vacuum): 2.0 min on 32 vCPUs (Intel Xeon).", "r²SCAN+U relaxation in a fixed cell, 6 runs (spin-polarised): from 2.2 min (72 atoms, 24 k-points, 9 steps) to 24 min (144 atoms, 6 k-points, cell with vacuum, 13 steps) on 16 vCPUs, summing to 63 min.", "r²SCAN+U single point with band energies (216 atoms, 15 k-points, bands at 17 k-points, spin-polarised, cell with vacuum): 3.2 h on 32 vCPUs (Intel Xeon).", "r²SCAN+U single point with band energies (72 atoms, 18 k-points, bands at 1 k-point, spin-polarised): 17 s on 16 vCPUs (AMD EPYC).", "HSE06 single point with band energies (72 atoms, 12 k-points, bands at 1 k-point, spin-polarised): 77 s on 32 vCPUs (Intel Xeon).", "HSE06 single point, with its SCF unconverged (144 atoms, 6 k-points, spin-polarised, cell with vacuum): 1.7 h on 32 vCPUs (Intel Xeon).", "HSE06 single point (144 atoms, 6 k-points, spin-polarised, cell with vacuum): 8.4 h on 32 vCPUs (Intel Xeon).", "Together these used 528 vCPU-hours."]}}